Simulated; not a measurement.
{"formula": "BaAg2MgV2O8", "space_group": "P-3", "property": "point defect", "of": {"defect": "Al on Mg's site"}, "method": {"name": "DD-RSH-CAM supercell at one k-point, with the atoms held where r²SCAN left them after a search in PBEsol, and corrected for its size", "program": "VASP 6.6.1, with our DFT code for the band gap and the permittivities, and pydefect 0.10.1 for the correction", "known_error": "Seventeen donors' levels were 0.19 eV from measured ones on average, but the six deeper than 0.1 eV were 0.4 off and the worst 1.7."}, "notes": ["Charges from +1 to −1 were calculated, in a supercell of 84 atoms whose images lie 9.5 Å apart. There, at one mean-value k-point, away from Γ, VASP relaxed twelve defect structures with PBEsol, and then, with r²SCAN, the best at each charge that the defect held. A relaxation stops, often at its first step in the second functional, once it is predicted to gain under 4 meV more in the first or 8 meV in the second, and that gain is counted. One that runs out of steps may have up to 50 meV left. The size correction (after Kumagai and Oba) uses a static permittivity of 10.4 to 16.7 by axis.", "VASP then ran DD-RSH-CAM on four of the defect's structures and on the perfect cell, with the atoms held. Those are the states that were stable in r²SCAN or might become so, and the hybrid hasn't tested any other charge. The valence-band top is the perfect cell's highest level, moved by r²SCAN's step from its k-point to the true top, and the gap of 5.8 eV is DD-RSH-CAM's by our DFT code. DD-RSH-CAM's share of exact exchange falls from 100% at short range to 24% at long range, which is the inverse of the crystal's electronic permittivity, and is half way between at 0.3 Å. Where a band edge is made of d levels whose shell isn't full, DD-RSH-CAM's gap can be far too wide: by 1 to 3 eV in the monoxides from MnO to NiO (Liu et al., 2020, J. Phys.: Condens. Matter 32, 015502). In our tests it is 0.7 eV too wide in TiO₂, whose shell is empty, and in LiCoO₂, whose cobalt has no moment, it is 6.5 eV where HSE06 gives 4.2.", "Each charge's spin was chosen at a k-point that splits degenerate levels, and in PBEsol unless another came close there, so a higher one may be the true one. Only the nearest neighbours are listed, so longer bonds may be left out.", "The remaining notes are on the crystal's structure and ground state.", "r²SCAN puts Cu's and Ag's filled d levels too high, so such a compound's gap is typically 0.8 to 1.5 eV too narrow, and can close."], "caution": "Some of these results are doubtful; see the notes after them.", "structure": {"cell": {"a": 5.509, "c": 7.215}, "sites": [["Ag", "2d", "1/3", "2/3", 0.3175], ["Ba", "1a", 0, 0, 0], ["Mg", "1b", 0, 0, 0.5], ["V", "2d", "1/3", "2/3", 0.7489], ["O", "2d", "1/3", "2/3", 0.9815], ["O", "6g", 0.0897, 0.3331, 0.6757]], "relaxed_in": "r²SCAN", "starting_structure": "a calculated one from the Materials Cloud three-dimensional crystals database, as copied in the data set Massive Atomic Diversity"}, "values": {"host_band_gap_eV": 5.79, "stable_charges": null, "transition_levels": [{"charges": "+1/0", "above_valence_band_eV": 3.4, "below_conduction_band_eV": 2.4}, {"charges": "0/-1", "above_valence_band_eV": null, "below_conduction_band_eV": null}]}, "ground_state": {"method": "r²SCAN", "program": "our DFT code", "energy_above_hull_meV_per_atom": 0, "magnetic_order": "none"}, "notes_on_the_results": {"notes": ["The study in r²SCAN has these doubts. At a charge of −1, but for the move of the conduction-band bottom to HSE06's, electrons are bound hardly more deeply than in the perfect crystal, if at all, and may lie on the host. So that charge isn't counted. By this method an electron also traps itself in the perfect crystal, by 0.70 eV, so no more than the rest of its depth binds it to the defect. Whether a charge more negative than 0 is stable isn't known, since that turns on an energy that this method can't give. The hybrid ran only on its structures, so a level beside a charge of −1 isn't settled here either.", "As the Fermi level rises through the gap, the defect's charge seems to go from +1 to 0, then −1. (+1/0) lies 3.40 eV above the valence-band top and 2.40 eV below the conduction-band bottom. (0/−1) isn't settled, and came out 4.49 eV above the valence-band top and 1.30 eV below the conduction-band bottom.", "Counting from the valence-band top, the study from r²SCAN's energies, in HSE06's gap of 4.4 eV, has (+1/0) at 3.37 eV; (0/−1) unsettled at 4.15 eV. That puts (+1/0) 1.06 eV below HSE06's conduction-band bottom. That study's energy at a charge of 0 isn't plain r²SCAN's, whose self-interaction tends to spread a carrier. The trapped electron's energy is taken from its orbital, as calculated in the same structure without that carrier. Not all of that study's levels are settled.", "At a charge of +1, it has 6 O at 1.91 Å, where Mg had 6 O at 2.08 Å. At a charge of 0, with one unpaired electron and 97% of the atoms' spin on one V, it has 6 O at 1.84 to 1.94 Å, where Mg had 6 O at 2.08 Å. At a charge of −1, with two unpaired electrons and 96% of the atoms' spin on two V, it has 6 O at 1.89 to 1.93 Å, where Mg had 6 O at 2.08 Å.", "At a charge of −1, DD-RSH-CAM leaves a force of 2.6 eV/Å, net of any in the perfect cell, on an atom, so that state might gain up to some tenths of an eV by relaxing. With self-interaction taken out, the study in r²SCAN traps an electron 1.06 eV from the conduction-band bottom, at a charge of 0. Methods can differ by half an eV or more on such a carrier, even on one structure."]}, "run_times": {"this_property": ["Our DFT code, r²SCAN DFPT permittivity and Born charges with their ground state (14 atoms, 4×4×4 k-mesh, further k-points of its own for the field's response): 9 s on 16 vCPUs (AMD EPYC).", "Our DFT code, RPA@r²SCAN dielectric matrix at one q-point with its ground state (14 atoms, 3 k-points, 791 empty bands, 150 eV screening cutoff): 16 s on 16 vCPUs (AMD EPYC).", "Our DFT code, DD-RSH-CAM single point (14 atoms, 24 k-points): 25 s on 16 vCPUs (AMD EPYC).", "Our DFT code, DD-RSH-CAM's screened stand-in single point with band energies (14 atoms, 24 k-points, bands at 2 k-points): 42 s on 16 vCPUs (AMD EPYC).", "Our DFT code, r²SCAN single point (14 atoms, 4×4×4 k-mesh): 8 s on 4 vCPUs (AMD EPYC).", "Our DFT code, HSE06 single point with band energies (14 atoms, 24 k-points, bands at 2 k-points): 29 s on 16 vCPUs (AMD EPYC).", "Our DFT code, r²SCAN single point with band energies (14 atoms, 108 k-points, bands at 4 k-points): 10 s on 4 vCPUs (AMD EPYC).", "Our DFT code, r²SCAN DFPT Γ-point phonons, permittivity and Born charges with their ground state (14 atoms, 4×4×4 k-mesh, further k-points of its own for the field's response): 22 s on 16 vCPUs (AMD EPYC).", "Our DFT code, r²SCAN DFPT Γ-point phonons with their ground state (14 atoms, 192 k-points): 46 s on 16 vCPUs (AMD EPYC).", "pydefect, finite-size charge corrections, 18 runs: 2 to 5 s each on 4 vCPUs, summing to 44 s.", "Its runs, timed or not, include those on the perfect crystal, and the semilocal search for the defect's structures."]}}